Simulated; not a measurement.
{"formula": "GdRh2", "space_group": "Fd-3m", "property": "surface energy and work function", "of": {"face": "(1 0 0)", "terminations": ["Gd, with 2 Rh at 0.94 Å beneath it as cut", "2 Rh, with Gd at 0.94 Å beneath it as cut"]}, "method": {"name": "r²SCAN on a slab", "program": "dft", "known_error": "In our r²SCAN tests on four faces of Fe and Ni, work functions were 0.25 to 1.0 eV too low, and Fe's mean surface energy matched measurement; other magnets' are untested."}, "notes": ["The slab was started in the crystal's magnetic order, and no other was tried at the face.", "The surface stress is rough: in our test on one face of a metal, it went from 0.8 to 1.9 N/m with the mesh and the thickness.", "The moments are sizes, for each element's outermost atoms, however deep those lie. Each is within a sphere whose radius is about 0.4 of its atom's shortest bond, so a change in that bond at the face changes the value by that alone.", "The cut breaks 35.3 Gd–Rh (3.12 Å), 14.1 Rh–Rh (2.66 Å) and 7.1 Gd–Gd (3.26 Å) bonds per nm², for the two new faces together.", "The slab's two sides differ, so its energy and stress are their means, and any pair of numbers is in the order of the terminations.", "The slab is bare and stoichiometric. A learned potential (PET-OMat, with Tb for Gd) chose its cut and starting positions, from which r²SCAN relaxed it, with its middle held. A reconstruction may have been missed, and no other thickness was tried.", "The remaining notes are on the crystal's structure and ground state.", "r²SCAN can choose the wrong magnetic order in a metal."], "values": {"mean_surface_energy_J_per_m2": 1.98, "work_function_eV": [3.07, 4.24], "mean_tensile_surface_stress_averaged_over_directions_N_per_m": 2.1, "outer_atoms_move_out_from_slab_middle_A": [{"Gd": -0.14}, {"Rh": -0.18}], "moment_within_spheres_of_topmost_atoms_μB": [{"Gd": 7.18}, {"Gd": 7.09}], "their_moment_within_spheres_in_the_crystal_μB": [{"Gd": 7.13}, {"Gd": 7.13}]}, "structure": {"origin_choice": 2, "cell": {"a": 7.523}, "sites": [["Gd", "8a", 0.125, 0.125, 0.125], ["Rh", "16d", 0.5, 0.5, 0.5]], "relaxed_in": "r²SCAN", "starting_structure": "a calculated one from the Materials Project", "slab": {"atoms": 18, "thickness_A": 11.3, "surface_cell": {"a": 5.32, "b": 5.32, "gamma": 90.0}}}, "ground_state": {"method": "r²SCAN", "program": "dft", "energy_above_hull_meV_per_atom": 0, "magnetic_order": "ferromagnetic"}, "notes_on_the_results": {"notes": ["Another cut of this face gives 1.84 J/m².", "Another cut of this face gives 1.92 J/m²."]}, "run_times": {"this_property": ["The learned potential PET-OMat, first guess at the structure, which DFT may not use (6 atoms): 8 s on 4 vCPUs (AMD EPYC).", "The learned potential PET-OMat, screening and relaxations of candidate slabs, 3 runs (at most 96 atoms): from 52 s (1 face) to 91 s (7 faces) on 16 vCPUs (AMD EPYC), summing to 3.4 min.", "r²SCAN relaxation in a fixed cell, 8 runs (spin-polarised, cell with vacuum): from 33 s (18 atoms, 49 k-points, 4 steps) to 4.1 min (60 atoms, 21 k-points, 5 steps) on 16 vCPUs (AMD EPYC), summing to 18 min.", "r²SCAN single point, 12 runs (spin-polarised): from 39 s (18 atoms, 121 k-points, cell with vacuum) to 5.7 min (60 atoms, 44 k-points, cell with vacuum) on 16 vCPUs (AMD EPYC), summing to 34 min.", "r²SCAN single point, 3 runs (6 atoms, spin-polarised): from 1.7 min (1,815 k-points) to 3.0 min (1,914 k-points) on 4 vCPUs (AMD EPYC), summing to 6.8 min.", "Together these used 15 vCPU-hours.", "These runs were for 8 cuts of its faces together."]}}